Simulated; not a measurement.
{"formula": "PrMn2Si2", "space_group": "I4/mmm", "property": "Raman spectrum", "method": {"name": "harmonic modes at Γ, from force constants by displacements in r²SCAN", "program": "Our DFT code, with our own scripts for the modes and their symmetries", "known_error": "In our tests on 8 metals, half of 23 measured Raman lines were met within 2.1%, but three were 13 to 15% off."}, "notes": ["Only a few kinds of bond are examined in naming a mode's motion, so it may also stretch others.", "The lines' areas aren't calculated.", "Scattering by magnons is left out.", "The k-points can move a metal's low modes far: in our tests a denser mesh raised one by half in one metal, and made a large imaginary one real in another.", "Our tests of these vibrations against measurement had no crystal with a partly filled 4f shell in the core.", "The remaining notes are on the crystal's structure and ground state.", "Pr is calculated as trivalent, with its 4f electrons held in the core, so their moment and levels are left out. Its PAW file is pslibrary's, regenerated with an added f projector that was set by agreement with VASP.", "r²SCAN can give a metal moments that are too large, or that the real one lacks, and can choose the wrong order.", "r²SCAN's large moments on Mn made several metals' volumes over 5% too large in our tests."], "caution": "Some of these results are doubtful; see the notes after them.", "values": {"lines_allowed_by_symmetry": 4, "strongest_line_cm-1": null, "strongest_line_percent_of_area": null, "strongest_line_efficiency_1e-9_per_cm_per_sr": null, "total_efficiency_1e-9_per_cm_per_sr": null, "lines": [{"frequency_cm-1": 151, "symmetry": "Eg", "kinetic_energy_and_motion": "Mn 78%, Si 22%"}, {"frequency_cm-1": 193, "symmetry": "B1g", "kinetic_energy_and_motion": "Mn 100%"}, {"frequency_cm-1": 326, "symmetry": "Eg", "kinetic_energy_and_motion": "Si 78%, Mn 22%; stretches Mn–Si"}, {"frequency_cm-1": 345, "symmetry": "A1g", "kinetic_energy_and_motion": "Si 100%; stretches Si–Si and Mn–Si"}], "optical_modes_by_where_symmetry_allows_them": {"Raman": "A1g + B1g + 2Eg", "infrared": "2A2u + 2Eu"}}, "structure": {"cell": {"a": 4.149, "c": 10.482}, "sites": [["Pr", "2a", 0, 0, 0], ["Mn", "4d", 0, 0.5, 0.25], ["Si", "4e", 0, 0, 0.382]], "relaxed_in": "r²SCAN", "starting_structure": "a measured one from the Crystallography Open Database"}, "ground_state": {"method": "r²SCAN", "program": "our DFT code", "energy_above_hull_meV_per_atom": 0, "magnetic_order_without_4f_moments": "antiferromagnetic"}, "notes_on_the_results": {"notes": ["In r²SCAN the crystal has no gap, so any laser would be in resonance.", "A separate calculation of its harmonic spectrum, by frozen waves, found no imaginary mode at its own wavevectors.", "The remaining notes are on the crystal's structure and ground state.", "Its volume ends 6% larger than in the measured structure from which it began, which is beyond the usual error."]}, "run_times": {"this_property": ["Our DFT code, r²SCAN finite-difference Γ-point phonons with their ground state (5 atoms, 972 k-points, spin-polarised): 3.9 min on 16 vCPUs (Intel Xeon)."]}}